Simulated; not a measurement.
{"formula": "Cs3Sb2Br9", "space_group": "P-3m1", "property": "formation and cohesive energy", "units": {"formation energy": "eV per atom", "cohesive energy": "eV per atom"}, "notes": ["The measured volume is a single paper's, mostly at room temperature, and other papers' can differ from it by 1 or 2%.", "These energies are for 0 K, without zero-point motion, and without spin–orbit coupling unless their method names it.", "The starting structure is a measured one from the Crystallography Open Database, with 14 atoms in the primitive cell.", "A method without structure_from relaxed the crystal itself. Its time sums all of its runs on this crystal, with any search of magnetic orders. A method with structure_from starts from that ground state, whose runs its time leaves out, and so does one with relaxed_again_from, which then relaxes the crystal by its own method. Runs on elements and free atoms, which many crystals share, are mostly left out too. Machines differ, so like runs' times can differ severalfold. K-points are counted before symmetry."], "calculated": {"the local density approximation": [{"method": "LDA", "program": "our DFT code", "notes": ["Its PAW files were made for PBE, and in tests two programs' LDA formation energies typically differed by 0.01 eV per atom, and by 0.02 in oxides."], "values": {"formation energy": -1.193}, "volume_above_measured_percent": -10.2, "vCPU_hours": 0.072, "longest_run": "Our DFT code, LDA relaxation (14 atoms, 18 k-points, 8 steps): 12 s on 4 vCPUs (AMD EPYC)"}], "GGAs": [{"method": "AM05", "program": "VASP 6.6.1", "values": {"formation energy": -1.18}, "volume_above_measured_percent": 5.2}, {"method": "BLYP", "program": "our DFT code", "values": {"formation energy": -1.231}, "volume_above_measured_percent": 19.6, "vCPU_hours": 0.12, "longest_run": "Our DFT code, BLYP relaxation (14 atoms, 18 k-points, 10 steps): 18 s on 4 vCPUs (AMD EPYC)"}, {"method": "PBE", "program": "VASP 6.6.1", "values": {"formation energy": -1.21}, "volume_above_measured_percent": 8.2}, {"method": "PBE", "program": "our DFT code", "values": {"formation energy": -1.212}, "volume_above_measured_percent": 8.3, "vCPU_hours": 0.11, "longest_run": "Our DFT code, PBE relaxation (14 atoms, 18 k-points, 8 steps): 15 s on 4 vCPUs (AMD EPYC)"}, {"method": "PBEsol", "program": "our DFT code", "values": {"formation energy": -1.193}, "volume_above_measured_percent": -2.6, "vCPU_hours": 0.18, "longest_run": "Our DFT code, PBEsol relaxation (14 atoms, 18 k-points, 8 steps): 54 s on 4 vCPUs (Intel Xeon)"}, {"method": "PBEsol", "program": "VASP 6.6.1", "values": {"formation energy": -1.192}, "volume_above_measured_percent": -2.8}, {"method": "revPBE", "program": "our DFT code", "values": {"formation energy": -1.205}, "volume_above_measured_percent": 21.3, "vCPU_hours": 0.2, "longest_run": "Our DFT code, revPBE relaxation (14 atoms, 18 k-points, 10 steps): 68 s on 4 vCPUs (Intel Xeon)"}, {"method": "RPBE", "program": "our DFT code", "values": {"formation energy": -1.208}, "volume_above_measured_percent": 23.0, "vCPU_hours": 0.16, "longest_run": "Our DFT code, RPBE relaxation (14 atoms, 18 k-points, 7 steps): 50 s on 4 vCPUs (Intel Xeon)"}], "GGAs with dispersion forces": [{"method": "BEEF-vdW", "program": "VASP 6.6.1", "values": {"formation energy": -1.265}, "volume_above_measured_percent": 11.2}, {"method": "optB86b-vdW", "program": "VASP 6.6.1", "values": {"formation energy": -1.237}, "volume_above_measured_percent": -2.6}, {"method": "optB88-vdW", "program": "VASP 6.6.1", "values": {"formation energy": -1.259}, "volume_above_measured_percent": -1.5}, {"method": "PBE+D3", "program": "our DFT code", "values": {"formation energy": -1.221}, "volume_above_measured_percent": -0.4, "vCPU_hours": 0.1, "longest_run": "Our DFT code, PBE+D3 relaxation (14 atoms, 18 k-points, 7 steps): 13 s on 4 vCPUs (AMD EPYC)"}, {"method": "rev-vdW-DF2", "program": "VASP 6.6.1", "values": {"formation energy": -1.226}, "volume_above_measured_percent": -2.0}, {"method": "revPBE+D3", "program": "our DFT code", "values": {"formation energy": -1.221}, "volume_above_measured_percent": 1.7, "vCPU_hours": 0.17, "longest_run": "Our DFT code, revPBE+D3 relaxation (14 atoms, 100 k-points, 2 steps): 20 s on 16 vCPUs (AMD EPYC)"}, {"method": "rVV10", "program": "VASP 6.6.1", "values": {"formation energy": -1.216}, "volume_above_measured_percent": -1.5}, {"method": "vdW-DF-cx", "program": "VASP 6.6.1", "values": {"formation energy": -1.228}, "volume_above_measured_percent": -2.5}, {"method": "vdW-DF2", "program": "VASP 6.6.1", "values": {"formation energy": -1.266}, "volume_above_measured_percent": 7.8}, {"method": "vdW-DF3-opt2", "program": "VASP 6.6.1", "values": {"formation energy": -1.221}, "volume_above_measured_percent": -3.6}], "meta-GGAs": [{"method": "LAK", "program": "VASP 6.6.1", "values": {"formation energy": -1.326}, "volume_above_measured_percent": 1.6}, {"method": "MS2", "program": "VASP 6.6.1", "values": {"formation energy": -1.254}, "volume_above_measured_percent": 2.5}, {"method": "revTPSS", "program": "VASP 6.6.1", "notes": ["In our tests this functional took one or more elements, which it isn't run on, to energies that seem too low by over 0.1 eV per atom. A compound could do the same."], "values": {"formation energy": -1.255}, "volume_above_measured_percent": 5.2}, {"method": "r²SCAN", "program": "our DFT code", "values": {"formation energy": -1.351, "cohesive energy": 2.72}, "volume_above_measured_percent": 2.1, "vCPU_hours": 0.16, "longest_run": "Our DFT code, r²SCAN single point (14 atoms, 18 k-points, spin-polarised): 22 s on 4 vCPUs (Intel Xeon Platinum 8259CL)"}, {"method": "r²SCAN", "program": "VASP 6.6.1", "values": {"formation energy": -1.353, "cohesive energy": 2.71}, "volume_above_measured_percent": 1.9}, {"method": "r²SCAN", "program": "ABINIT 10.8.3", "values": {"formation energy": -1.35}, "volume_above_measured_percent": 2.2}, {"method": "r²SCAN+D3", "program": "our DFT code", "values": {"formation energy": -1.35}, "volume_above_measured_percent": -1.5, "vCPU_hours": 0.18, "longest_run": "Our DFT code, r²SCAN+D3 relaxation (14 atoms, 18 k-points, 5 steps): 42 s on 4 vCPUs (Intel Xeon)"}, {"method": "r²SCAN+D4", "program": "our DFT code", "values": {"formation energy": -1.339}, "volume_above_measured_percent": -0.4, "vCPU_hours": 0.21, "longest_run": "Our DFT code, r²SCAN+D4 relaxation (14 atoms, 18 k-points, 7 steps): 57 s on 4 vCPUs (Intel Xeon)"}, {"method": "r²SCAN+rVV10", "program": "our DFT code", "values": {"formation energy": -1.349, "cohesive energy": 2.87}, "volume_above_measured_percent": -3.0, "vCPU_hours": 0.16, "longest_run": "Our DFT code, r²SCAN+rVV10 relaxation (14 atoms, 18 k-points, 8 steps): 19 s on 4 vCPUs (AMD EPYC)"}, {"method": "r²SCAN-L", "program": "VASP 6.6.1", "notes": ["In our tests this functional took one or more elements, which it isn't run on, to energies that seem too low by over 0.1 eV per atom. A compound could do the same."], "values": {"formation energy": -1.298}, "volume_above_measured_percent": 0.7}, {"method": "SCAN", "program": "VASP 6.6.1", "values": {"formation energy": -1.316}, "volume_above_measured_percent": 0.1}, {"method": "r²SCAN+rVV10, corrected for spin–orbit coupling", "program": "our DFT code", "structure_from": "r²SCAN+rVV10", "spin_orbit_shift_from": {"formation energy": "r²SCAN+rVV10+SOC in our DFT code"}, "values": {"formation energy": -1.342}, "vCPU_hours": 0.11, "longest_run": "Our DFT code, r²SCAN+rVV10+SOC single point with band energies (14 atoms, 18 k-points, bands at 9 k-points): 13 s on 16 vCPUs (Intel Xeon)"}, {"method": "r²SCAN, corrected for spin–orbit coupling", "program": "our DFT code", "structure_from": "r²SCAN", "spin_orbit_shift_from": {"formation energy": "r²SCAN+SOC in our DFT code"}, "values": {"formation energy": -1.344}, "vCPU_hours": 0.11, "longest_run": "Our DFT code, r²SCAN+SOC single point with band energies (14 atoms, 18 k-points, with a search for the band edges over many further k-points): 13 s on 16 vCPUs (AMD EPYC)"}], "hybrid functionals": [{"method": "HSE06", "program": "our DFT code", "values": {"formation energy": -1.286}, "volume_above_measured_percent": 6.2, "vCPU_hours": 0.61, "longest_run": "Our DFT code, HSE06 relaxation (14 atoms, 18 k-points, 7 steps): 68 s on 16 vCPUs (AMD EPYC)"}, {"method": "HSE06", "program": "VASP 6.6.1", "values": {"formation energy": -1.287}, "volume_above_measured_percent": 6.1}, {"method": "HSE06+D3", "program": "our DFT code", "values": {"formation energy": -1.314}, "volume_above_measured_percent": -4.4, "vCPU_hours": 0.53, "longest_run": "Our DFT code, HSE06+D3 relaxation (14 atoms, 18 k-points, 8 steps): 64 s on 16 vCPUs (AMD EPYC)"}, {"method": "HSEsol", "program": "our DFT code", "values": {"formation energy": -1.285}, "volume_above_measured_percent": -1.8, "vCPU_hours": 1.3, "longest_run": "Our DFT code, HSEsol relaxation (14 atoms, 18 k-points, 6 steps): 3.2 min on 16 vCPUs (AMD EPYC)"}, {"method": "PBE0", "program": "our DFT code", "values": {"formation energy": -1.296}, "volume_above_measured_percent": 6.1, "vCPU_hours": 0.53, "longest_run": "Our DFT code, PBE0 relaxation (14 atoms, 18 k-points, 7 steps): 63 s on 16 vCPUs (AMD EPYC)"}, {"method": "r²SCAN0", "program": "our DFT code", "values": {"formation energy": -1.379}, "volume_above_measured_percent": 1.6, "vCPU_hours": 0.55, "longest_run": "Our DFT code, r²SCAN0 relaxation (14 atoms, 18 k-points, 7 steps): 58 s on 16 vCPUs (AMD EPYC)"}, {"method": "r²SCANh", "program": "our DFT code", "values": {"formation energy": -1.365}, "volume_above_measured_percent": 1.9, "vCPU_hours": 0.48, "longest_run": "Our DFT code, r²SCANh relaxation (14 atoms, 18 k-points, 6 steps): 55 s on 16 vCPUs (AMD EPYC)"}, {"method": "HSE06, corrected for spin–orbit coupling", "program": "our DFT code", "structure_from": "HSE06", "spin_orbit_shift_from": {"formation energy": "r²SCAN+SOC in our DFT code"}, "values": {"formation energy": -1.279}, "vCPU_hours": 0.84, "longest_run": "Our DFT code, HSE06+SOC single point with band energies (14 atoms, 9 k-points, bands at 2 k-points): 81 s on 32 vCPUs (Intel Xeon)"}]}, "without_a_value": [{"methods": ["B3LYP in our DFT code"], "why": "It ran, and gave no value of this that we count. Its report says: Elemental Sb couldn't be calculated in B3LYP, so there is no formation energy."}, {"methods": ["OFR2 in VASP"], "why": "Our set-up doesn't run it."}]}